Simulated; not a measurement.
{"material": "amorphous SiO₂/largely crystalline HfO₂ with an oxide layer of 75% Pr and 25% Sr", "family": "dipole layers between amorphous silica and largely crystalline hafnia", "design": {"dopant": "Sr", "codopant": "Pr", "share": 75}, "added_cations_1e14_per_cm2": {"Pr": 5.44, "Sr": 1.81}, "method": "Learned potentials made this structure. NEP89 quenched the two films, and PET-MAD relaxed them, and then, with every mass set to 25 u, melted the middle of the stack at 5000 K, held it at 3200 K for 4.5 ps, cooled it to 1400 K in 9 ps and then to 100 K, and relaxed it. r²SCAN in our DFT code at 500 eV (PAW, Γ point, dipole correction) then relaxed it for up to 12 steps, towards 0.12 eV/Å. Atoms tagged 0 stayed where the potentials put them, and those tagged 2 moved as one body. The undoped stacks' and crystalline oxides' values were calculated beforehand in our DFT code, with the same PAW files. A threshold shift is the vacuum step of a blank, which is the same stack with a layer of HfO₂, less this stack's. The learned potential is poor for open 4f shells, so it melted La in place of Pr, and only the DFT relaxation tells the two apart. There Pr is trivalent, with its 4f electrons held in the core, so their levels are left out of the gap.", "check_against_measurements": "This method missed its check: for six elements, differences between mean shifts were 0.32 V off, where 0.25 was allowed and predicting no change gives 0.44. That supports a large change's direction, and not its size. The other quantities are unchecked. No measured shift was compared for Pr. Measured with Sr alone, in other stacks: the most negative of five caps of unknown dose (Kirsch et al., Applied Physics Letters, 2008), whose shifts were 0.25 to 0.6 V in size (Sivasubramani et al., VLSI Symposium 2007).", "limits": "There is no silicon channel, gate metal or fixed charge, and the layer was put at the interface by hand. The potentials have no explicit long-range electrostatics. PET-MAD's energies favour large dipoles more than r²SCAN's do, so it probably exaggerates differences between layers. The slab's free faces can set its gap. The melt's height is fixed by an assumed volume for each oxide, which the added thickness mostly repeats.", "note": "This is one small glass. Its step scatters from glass to glass by 0.6 to 1.2 V, depending on the layer, so only the mean of many is a prediction. A state's shares are as our DFT code divides it among the atoms, and another division would give other shares.", "caution": "Some of these results are doubtful; see the notes after them.", "zero_of_the_shifts": "The blank only adds HfO₂ to HfO₂, which should shift nothing, yet its vacuum step lies 0.26 ± 0.05 V from that of the stack with no layer, for an unknown cause. So the zero of these shifts is unsure by about that much, and those from the blank were mostly more negative than the measured ones.", "threshold_shift_of_all_cells_V": {"mean": -0.801, "standard_error": 0.067, "cells": 128, "mean_from_the_stack_with_no_layer": -0.536}, "r2SCAN": {"vacuum_step_hafnia_less_silica_eV": -1.436, "slab_gap_eV": 4.15, "highest_filled_state_shares": {"O": 0.92, "Si": 0.01, "Hf": 0.01, "Pr": 0.05, "Sr": 0.01}, "lowest_empty_state_shares": {"O": 0.39, "Si": 0.0, "Hf": 0.6, "Pr": 0.0, "Sr": 0.0}, "threshold_shift_V": 0.334, "largest_force_left_eV_per_angstrom": 0.035, "dopants": {"Pr": {"effective_coordination_number": 5.39, "oxygen_bond_angstrom": 2.403, "share_of_its_oxygens_on_Si": 0.44, "share_of_its_oxygens_on_Hf": 0.59}, "Sr": {"effective_coordination_number": 5.71, "oxygen_bond_angstrom": 2.581, "share_of_its_oxygens_on_Si": 0.45, "share_of_its_oxygens_on_Hf": 0.55}}, "Si_O_Si_bridges": 42, "oxygens_on_one_Si": 12, "O_O_bonds": 0}, "structure_from_the_learned_potentials": {"cell_angstrom": [10.5, 10.5, 29.0], "elements": "O Si O Si O O Si Si O Si O Si O O O O Si O O O O Si Si O O O Si O O O O O Si O O O O Si O O O O Si O O Si Si Si O O O Si O O Si O O O O O O Si Si O O O O O Si Si Si Si O O O O O Hf O Hf O Hf O O O O Hf O O O Hf O O O Hf Hf O O O O O Hf O O O Hf O O O O O Hf Hf Hf Hf Hf Hf O O Hf O O O O Hf Hf O Hf O O Hf O Hf O O O O Hf Hf Hf O O O O Pr Pr O Pr Sr O O O Sr O O O O Pr O O Pr O Pr", "tags": "1100011110000011101010000110011010101000100101000000110010011111111111001212111211112212122112111112212212221221121221222122121222221111221212111111111111111111111", "positions_angstrom": [[4.559, 4.973, 13.664], [9.912, 0.69, 13.192], [5.775, 4.204, 5.381], [0.482, 7.724, 6.025], [7.397, 4.171, 7.391], [3.056, 3.748, 9.761], [5.456, 0.233, 10.404], [4.838, 3.524, 13.074], [0.081, 1.802, 12.175], [7.151, 4.893, 5.944], [1.87, 5.605, 8.26], [2.647, 4.184, 8.27], [4.549, 8.046, 6.282], [10.038, 4.964, 7.256], [7.038, 2.945, 9.516], [6.193, 5.456, 10.49], [5.85, 6.838, 9.742], [0.224, 9.252, 5.48], [7.209, 7.826, 9.775], [6.677, 8.81, 7.395], [4.769, 1.717, 10.257], [1.114, 0.074, 5.933], [10.056, 5.0, 5.625], [2.691, 8.866, 8.186], [0.391, 0.531, 7.301], [3.551, 2.965, 12.192], [3.371, 2.448, 10.67], [0.072, 7.45, 7.6], [1.223, 1.496, 5.152], [10.115, 5.956, 9.744], [2.023, 1.542, 10.482], [8.544, 4.627, 5.12], [3.248, 8.574, 9.754], [0.797, 4.043, 5.144], [6.962, 0.092, 14.326], [3.434, 2.932, 5.436], [6.741, 10.379, 9.449], [5.918, 7.465, 6.914], [4.088, 4.281, 7.535], [10.306, 6.548, 5.142], [5.043, 2.429, 14.275], [8.363, 1.619, 7.486], [0.286, 5.98, 8.281], [9.555, 1.57, 14.529], [2.669, 10.062, 5.986], [9.994, 4.838, 10.928], [9.507, 0.617, 8.108], [7.537, 9.067, 8.741], [5.611, 6.534, 8.206], [2.092, 7.518, 5.973], [8.942, 9.605, 8.213], [4.738, 3.371, 6.338], [0.399, 9.982, 13.584], [9.971, 1.138, 9.596], [7.131, 2.637, 7.876], [1.788, 3.089, 7.398], [8.652, 0.129, 12.309], [5.706, 2.26, 7.109], [6.842, 6.506, 5.976], [0.029, 5.422, 12.317], [5.394, 0.766, 16.455], [0.448, 1.947, 10.598], [6.919, 4.014, 10.749], [6.184, 3.447, 12.084], [0.244, 3.537, 10.31], [4.147, 9.874, 10.09], [5.962, 10.474, 11.942], [2.016, 8.344, 10.723], [7.036, 5.099, 16.29], [7.279, 9.99, 12.867], [1.808, 2.898, 5.76], [3.081, 8.616, 6.62], [0.036, 5.946, 17.888], [1.926, 8.984, 23.876], [8.867, 0.446, 20.127], [5.427, 8.982, 23.871], [5.446, 0.164, 20.015], [8.767, 9.323, 18.464], [9.124, 7.842, 19.786], [3.677, 2.584, 23.438], [1.874, 5.303, 20.193], [3.654, 1.558, 19.699], [10.421, 2.299, 18.034], [4.049, 8.293, 18.9], [3.68, 4.054, 22.047], [7.179, 4.053, 22.056], [5.458, 4.061, 18.507], [1.935, 6.541, 23.82], [1.708, 7.725, 19.722], [0.176, 4.057, 22.059], [7.176, 2.58, 23.442], [4.404, 7.424, 10.163], [5.324, 2.752, 20.087], [8.926, 6.54, 23.827], [2.183, 9.25, 18.552], [0.112, 6.434, 19.808], [3.0, 0.511, 15.163], [6.864, 8.306, 18.736], [3.916, 2.791, 17.937], [1.93, 3.732, 23.868], [7.181, 1.328, 21.856], [7.01, 1.437, 19.702], [3.685, 6.582, 21.861], [0.169, 1.331, 21.861], [4.954, 8.533, 16.294], [5.429, 5.171, 22.344], [0.174, 9.302, 22.062], [7.18, 6.58, 21.865], [7.067, 5.535, 17.916], [3.675, 9.302, 22.055], [8.925, 3.731, 23.875], [0.301, 7.153, 16.285], [3.524, 6.558, 19.716], [3.678, 7.833, 23.448], [3.882, 2.073, 15.919], [0.176, 7.836, 23.455], [8.927, 5.172, 22.351], [1.7, 8.51, 16.733], [5.428, 1.288, 23.808], [7.177, 7.832, 23.452], [3.676, 1.327, 21.856], [8.295, 4.351, 15.576], [7.179, 9.3, 22.057], [5.428, 6.538, 23.821], [5.392, 9.622, 17.856], [0.175, 2.584, 23.446], [8.9, 5.327, 20.237], [5.428, 10.416, 22.338], [0.179, 6.583, 21.87], [8.925, 8.983, 23.88], [1.925, 10.419, 22.344], [5.424, 3.73, 23.868], [7.356, 6.595, 19.669], [3.517, 0.212, 18.117], [5.492, 5.62, 20.116], [1.928, 2.557, 19.76], [1.925, 1.292, 23.812], [8.925, 10.42, 22.345], [0.316, 1.281, 19.647], [1.93, 5.173, 22.345], [2.017, 2.868, 15.85], [8.923, 1.289, 23.819], [5.751, 4.036, 16.398], [9.325, 8.525, 16.802], [3.983, 6.36, 15.475], [1.286, 7.868, 12.811], [7.252, 8.378, 12.908], [4.625, 9.745, 14.369], [0.752, 0.432, 15.965], [7.335, 0.206, 17.982], [6.614, 6.347, 15.365], [3.215, 7.9, 13.914], [0.374, 3.974, 14.355], [0.263, 10.135, 18.42], [3.806, 5.457, 18.089], [8.416, 4.476, 11.253], [10.001, 7.001, 14.457], [1.606, 3.987, 17.831], [7.128, 2.824, 18.306], [2.019, 0.069, 20.234], [8.044, 6.394, 13.55], [1.658, 5.709, 15.726], [7.398, 1.858, 15.915]]}, "structure_after_r2SCAN": {"cell_angstrom": [10.5, 10.5, 29.0], "elements": "O Si O Si O O Si Si O Si O Si O O O O Si O O O O Si Si O O O Si O O O O O Si O O O O Si O O O O Si O O Si Si Si O O O Si O O Si O O O O O O Si Si O O O O O Si Si Si Si O O O O O Hf O Hf O Hf O O O O Hf O O O Hf O O O Hf Hf O O O O O Hf O O O Hf O O O O O Hf Hf Hf Hf Hf Hf O O Hf O O O O Hf Hf O Hf O O Hf O Hf O O O O Hf Hf Hf O O O O Pr Pr O Pr Sr O O O Sr O O O O Pr O O Pr O Pr", "tags": "1100011110000011101010000110011010101000100101000000110010011111111111001212111211112212122112111112212212221221121221222122121222221111221212111111111111111111111", "positions_angstrom": [[4.444, 4.75, 13.59], [9.845, 0.519, 13.043], [5.775, 4.204, 5.381], [0.482, 7.724, 6.025], [7.397, 4.171, 7.391], [3.039, 3.724, 9.758], [5.395, 0.181, 10.366], [4.813, 3.337, 12.995], [0.063, 1.702, 12.125], [7.151, 4.893, 5.944], [1.87, 5.605, 8.26], [2.647, 4.184, 8.27], [4.549, 8.046, 6.282], [10.038, 4.964, 7.256], [7.054, 2.936, 9.505], [6.229, 5.454, 10.496], [5.868, 6.836, 9.741], [0.224, 9.252, 5.48], [7.238, 7.804, 9.746], [6.677, 8.81, 7.395], [4.749, 1.669, 10.123], [1.114, 0.074, 5.933], [10.056, 5.0, 5.625], [2.691, 8.866, 8.186], [0.391, 0.531, 7.301], [3.532, 2.759, 12.129], [3.347, 2.362, 10.58], [0.072, 7.45, 7.6], [1.223, 1.496, 5.152], [10.071, 5.919, 9.72], [1.993, 1.478, 10.368], [8.544, 4.627, 5.12], [3.214, 8.517, 9.748], [0.797, 4.043, 5.144], [6.975, -0.184, 14.229], [3.434, 2.932, 5.436], [6.689, 10.346, 9.425], [5.918, 7.465, 6.914], [4.088, 4.281, 7.535], [10.306, 6.548, 5.142], [5.088, 2.2, 14.137], [8.363, 1.619, 7.486], [0.286, 5.98, 8.281], [9.468, 1.344, 14.406], [2.669, 10.062, 5.986], [10.003, 4.781, 10.88], [9.507, 0.617, 8.108], [7.537, 9.067, 8.741], [5.611, 6.534, 8.206], [2.092, 7.518, 5.973], [8.942, 9.605, 8.213], [4.738, 3.371, 6.338], [0.326, 9.795, 13.382], [9.927, 1.087, 9.602], [7.131, 2.637, 7.876], [1.788, 3.089, 7.398], [8.586, 0.012, 12.133], [5.706, 2.26, 7.109], [6.842, 6.506, 5.976], [0.123, 5.328, 12.236], [5.287, 0.489, 16.254], [0.436, 1.892, 10.554], [6.922, 3.994, 10.731], [6.168, 3.378, 12.022], [0.216, 3.474, 10.249], [4.051, 9.843, 10.148], [5.901, 10.408, 11.899], [1.946, 8.188, 10.627], [6.931, 4.861, 16.068], [7.245, 9.828, 12.726], [1.808, 2.898, 5.76], [3.081, 8.616, 6.62], [-0.053, 5.604, 17.658], [1.803, 8.715, 23.625], [8.752, 0.171, 19.903], [5.303, 8.713, 23.621], [5.32, -0.097, 19.755], [8.659, 9.055, 18.247], [9.014, 7.564, 19.557], [3.554, 2.316, 23.187], [1.76, 5.03, 19.941], [3.535, 1.293, 19.448], [10.281, 2.084, 17.831], [3.919, 8.056, 18.695], [3.556, 3.785, 21.796], [7.055, 3.784, 21.805], [5.349, 3.809, 18.29], [1.812, 6.272, 23.569], [1.57, 7.448, 19.455], [0.052, 3.788, 21.808], [7.052, 2.311, 23.192], [4.425, 7.421, 10.166], [5.212, 2.486, 19.857], [8.802, 6.271, 23.576], [2.057, 8.989, 18.319], [-0.013, 6.142, 19.555], [2.961, 0.283, 14.848], [6.748, 8.065, 18.541], [3.809, 2.547, 17.718], [1.806, 3.464, 23.617], [7.057, 1.059, 21.605], [6.899, 1.169, 19.452], [3.561, 6.313, 21.611], [0.045, 1.062, 21.61], [4.877, 8.246, 16.11], [5.306, 4.902, 22.093], [0.05, 9.034, 21.811], [7.056, 6.312, 21.614], [6.978, 5.292, 17.69], [3.552, 9.033, 21.804], [8.801, 3.463, 23.625], [0.215, 6.865, 16.085], [3.394, 6.307, 19.472], [3.554, 7.564, 23.198], [3.817, 1.802, 15.706], [0.053, 7.567, 23.204], [8.803, 4.904, 22.101], [1.591, 8.239, 16.501], [5.304, 1.02, 23.557], [7.053, 7.564, 23.201], [3.552, 1.058, 21.605], [8.173, 4.102, 15.346], [7.055, 9.031, 21.807], [5.304, 6.269, 23.57], [5.287, 9.362, 17.642], [0.051, 2.316, 23.195], [8.774, 5.052, 19.999], [5.304, 10.147, 22.088], [0.055, 6.314, 21.619], [8.801, 8.715, 23.629], [1.801, 10.151, 22.094], [5.3, 3.461, 23.618], [7.243, 6.343, 19.433], [3.363, -0.032, 17.843], [5.366, 5.354, 19.872], [1.819, 2.287, 19.531], [1.801, 1.024, 23.562], [8.801, 10.151, 22.095], [0.189, 1.034, 19.399], [1.806, 4.904, 22.095], [1.93, 2.563, 15.66], [8.799, 1.02, 23.568], [5.645, 3.814, 16.194], [9.207, 8.148, 16.664], [3.873, 6.143, 15.344], [1.215, 7.667, 12.703], [7.178, 8.221, 12.658], [4.624, 9.482, 14.188], [0.749, 0.197, 15.738], [7.25, -0.044, 17.741], [6.517, 6.125, 15.162], [3.179, 7.687, 13.751], [0.34, 3.678, 14.155], [0.144, 9.899, 18.158], [3.683, 5.23, 17.833], [8.423, 4.439, 11.27], [9.903, 6.874, 14.274], [1.527, 3.722, 17.616], [7.015, 2.572, 18.078], [1.9, -0.201, 19.988], [7.947, 6.24, 13.389], [1.562, 5.431, 15.498], [7.322, 1.652, 15.724]]}, "notes_on_the_results": {"known_limit": "Where our DFT code holds a lanthanide's 4f shell in the core, it uses pslibrary's PAW files with an added f projector. That projector was set by agreement with VASP, so a repeat in VASP isn't wholly independent. "}, "run_times": ["melt and quench of 2 cells with the learned potential PET-MAD, 64 runs (163 atoms): 2,326 to 5,967 s each on 4 vCPUs (AMD EPYC, Intel Xeon).", "r²SCAN relaxation in our DFT code, 128 runs (163 atoms): 181 to 1,067 s each on 16 vCPUs (AMD EPYC, Intel Xeon).", "HSE06 single point in our DFT code, 4 runs (163 atoms): 485 to 1,467 s each on 16 vCPUs (AMD EPYC, Intel Xeon)."]}